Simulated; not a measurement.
{"formula": "Ga2P3O9F3", "space_group": "P6_3/m", "property": "Seebeck coefficient against doping and temperature", "of": {"carriers": "electrons"}, "method": {"name": "Boltzmann equation at a constant relaxation time, on HSE06's bands with spin–orbit coupling, as our own script fitted them to its levels and r²SCAN's", "program": "The DFT code and BoltzTraP2 26.3.1", "known_error": "In our only tests with gaps over 1 eV in r²SCAN, on three oxides and TiCoSb, whose gaps reach 2.2 eV, it fell short of all 14 measured coefficients, typically by a third."}, "notes": ["BoltzTraP2 interpolated the bands from 42 k-points that symmetry leaves distinct, and misses further points near the edges by about 2 meV.", "Each mass is that of one parabolic band with as many electrons and the same conductivity or Seebeck coefficient.", "The values without an axis are for grains of all orientations side by side.", "While one sign of carrier conducts, the coefficient depends on how the relaxation time changes with energy, and not on its length. The second set of values has scattering in proportion to the density of states, which in doped crystals missed measurements by more, nearly always falling short, and sometimes had the wrong sign.", "The highest power factor is sought among the dopings of 10¹⁷ to 10²¹ per cm³ that give the coefficient the carriers' own sign, and leave the Fermi level within 0.5 eV of the gap.", "Doping only moves the Fermi level in the static crystal's bands, which is crude at 10²¹ per cm³. Phonon drag and polarons are left out, and whether the crystal can be so doped or so heated isn't calculated.", "The remaining notes are on the crystal's structure and ground state.", "The gap in r²SCAN is typically 20 to 30% too narrow, by our tests."], "caution": "Some of these results are doubtful; see the notes after them.", "values": {"net_doping_per_cm3": [1e+18, 1e+19, 1e+20, 1e+21], "seebeck_coefficient_microvolt_per_K": {"300 K": [-414, -223, -73, null], "600 K": [-504, -308, -132, null], "900 K": [-558, -361, -175, null]}, "seebeck_coefficient_with_scattering_by_density_of_states_microvolt_per_K": {"300 K": [-365, -179, -47, null], "600 K": [-455, -261, -93, null], "900 K": [-507, -311, -130, null]}, "seebeck_coefficient_by_axis_microvolt_per_K": {"a": {"300 K": [-414, -222, -73, null], "600 K": [-504, -308, -131, null], "900 K": [-557, -360, -174, null]}, "c": {"300 K": [-415, -223, -73, null], "600 K": [-505, -309, -132, null], "900 K": [-559, -362, -177, null]}}, "conductivity_over_relaxation_time_1e18_per_ohm_m_s": {"300 K": [0.051, 0.51, 4.9, null], "600 K": [0.05, 0.5, 4.8, null], "900 K": [0.048, 0.48, 4.7, null]}, "conductivity_over_relaxation_time_by_axis_1e18_per_ohm_m_s": {"a": {"300 K": [0.049, 0.48, 4.7, null], "600 K": [0.047, 0.47, 4.5, null], "900 K": [0.046, 0.45, 4.4, null]}, "c": {"300 K": [0.057, 0.57, 5.5, null], "600 K": [0.055, 0.55, 5.4, null], "900 K": [0.054, 0.54, 5.3, null]}}, "fermi_level_above_the_conduction_band_bottom_eV": {"300 K": [-0.06, 0.01, 0.14, null], "600 K": [-0.17, -0.05, 0.12, null], "900 K": [-0.31, -0.13, 0.09, null]}, "conductivity_mass_in_electron_masses": {"300 K": [0.55, 0.55, 0.57, null], "600 K": [0.56, 0.57, 0.58, null], "900 K": [0.58, 0.58, 0.6, null]}, "seebeck_mass_in_electron_masses": {"300 K": [0.54, 0.54, 0.54, null], "600 K": [0.54, 0.54, 0.55, null], "900 K": [0.55, 0.55, 0.55, null]}, "highest_power_factor_over_relaxation_time_1e10_W_per_m_K2_s": {"300 K": 3.1, "600 K": 8.4, "900 K": 15}, "doping_at_that_power_factor_per_cm3": {"300 K": 4e+19, "600 K": 1e+20, "900 K": 2e+20}, "seebeck_coefficient_at_that_power_factor_microvolt_per_K": {"300 K": -130, "600 K": -134, "900 K": -136}, "gap_of_these_bands_eV": 7.16}, "structure": {"cell": {"a": 8.246, "c": 7.247}, "sites": [["Ga", "4f", "1/3", "2/3", 0.0495], ["P", "6h", 0.3742, 0.0435, 0.25], ["O", "6h", 0.1381, 0.5226, 0.25], ["O", "12i", 0.1533, 0.7039, 0.5744], ["F", "6h", 0.0253, 0.1893, 0.25]], "relaxed_in": "r²SCAN", "starting_structure": "a guess, made by putting other elements into another crystal's structure, and relaxing or resizing it with learned potentials"}, "ground_state": {"method": "r²SCAN", "program": "dft", "energy_above_hull_meV_per_atom": 0, "magnetic_order": "none"}, "notes_on_the_results": {"notes": ["The bands are r²SCAN's, corrected by a fit to HSE06's own levels at 34 k-points. Near the edges the fit misses a point that is left out of it by about 1 meV, on average.", "The bands have a gap of 7.16 eV, against a gap of 5.94 eV in r²SCAN with spin–orbit coupling.", "Within 0.3 eV of their bottom, the conduction bands have minima at Γ (one valley).", "A null Seebeck coefficient at one doping is where the Fermi level would lie over 0.5 eV beyond the gap, which wasn't calculated."]}, "run_times": {"this_property": ["r²SCAN+SOC single point with band energies, 4 runs (34 atoms, 36 k-points): from 17 s (bands at 15 k-points) to 1.8 min (bands at 51 k-points) on 16 vCPUs, summing to 2.9 min.", "Gaussian-process model of a hybrid's correction to the bands, 3 runs: 1 to 2 s each on 4 vCPUs (AMD EPYC), summing to 5 s.", "HSE06+SOC single point with band energies, 5 runs (34 atoms, 12 k-points, bands at 6 k-points, light settings): 3.0 to 6.0 min each on 32 vCPUs (Intel Xeon), summing to 20 min.", "BoltzTraP2, band interpolation and Boltzmann transport (34 atoms, 19 bands, 42 irreducible k-points): 8 s on 4 vCPUs (AMD EPYC).", "BoltzTraP2, band interpolation and search for valleys (34 atoms, 19 bands, 42 irreducible k-points): 3 s on 4 vCPUs (AMD EPYC).", "Together these used 12 vCPU-hours."]}}